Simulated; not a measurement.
{"formula": "Ba2TiNbS6", "space_group": "R-3m", "property": "Bader charges", "method": {"name": "r²SCAN, with Bader's analysis of the density", "program": "our DFT code", "known_error": "In our tests on over 100 crystals, our DFT code's and VASP's mean charges of an element differed by 0.01 e in the median, and by about 0.3 e at most, in perchlorates, where our DFT code's match a calculation with all the electrons."}, "notes": ["Sites are numbered by element in the order of the structure's list, and are given only where an element's atoms differ by 0.05 e or more.", "A Bader charge is not an oxidation state: in a salt it's usually smaller, and in an alloy it also counts how the atoms share the space.", "Our own script averages the atoms' charges, and gives any maximum of the density on a bond between two like atoms of a non-metal or metalloid to those atoms."], "caution": "The crystal's structure or ground state is in some doubt; see the notes after the results.", "values": {"mean_charges_e": {"Ba": 1.56, "Ti": 1.78, "Nb": 1.94, "S": -1.14}, "charges_of_unlike_sites_e": {"Nb1": 2.07, "Nb2": 1.8}, "mean_basin_volumes_Å3": {"Ba": 26.4, "Ti": 8.9, "Nb": 11.9, "S": 26.5}}, "structure": {"cell": {"a": 6.875, "c": 34.123}, "sites": [["Ba", "6c", 0, 0, 0.1226], ["Ba", "6c", 0, 0, 0.2938], ["Ti", "6c", 0, 0, 0.4187], ["Nb", "3a", 0, 0, 0], ["Nb", "3b", 0, 0, 0.5], ["S", "18h", 0.1656, 0.8344, 0.2095], ["S", "18h", 0.1661, 0.8339, 0.6256]], "relaxed_in": "r²SCAN", "starting_structure": "a calculated one from the Alexandria database"}, "ground_state": {"method": "r²SCAN", "program": "our DFT code", "energy_above_hull_meV_per_atom": 27, "magnetic_order": "none"}, "notes_on_the_results": {"notes": ["The remaining notes are on the crystal's structure and ground state.", "Another structure of this formula, one from our own calculations in space group P-3m1, lies 27 meV per atom below the crystal.", "In r²SCAN, a gap as narrow as this crystal's is often half the real one, or less."]}, "run_times": {"this_property": ["Our DFT code, r²SCAN single point with Bader charges (20 atoms, 108 k-points): 34 s on 4 vCPUs (AMD EPYC)."]}}